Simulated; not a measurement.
{"formula": "BiRuF6", "space_group": "R-3", "property": "magnetic ground state among collinear orders", "method": {"name": "r²SCAN", "program": "dft", "known_error": "On insulators without a U in our tests, it told rightly whether a magnet has a net moment or is an antiferromagnet in 124 of 135, missed measured ordered moments by 0.4 μB on average, and gave an order to 9 of 22 that really have none. Its competing phases and elements may have used any of our builds. Put on one zero, their energies agreed within 0.13 meV per atom in nine of ten, but about one magnetic run in fifty ended in another state."}, "notes": ["The moments are spins alone, and a site's is that within a sphere whose radius is about 0.4 of its atom's shortest bond. That holds only a third to three quarters of a 4d or 5d ion's spin.", "The values with spin–orbit coupling rest on a further run, with no atom moved and the spins started along c. All the others leave it out.", "The ground state's two gaps alone don't show whether spin–orbit coupling has inverted the bands.", "With spin–orbit coupling a gap in r²SCAN is usually too narrow, unless the bands are inverted, so it needn't be nearer the real one than the gap without.", "The magnetic orders were compared without spin–orbit coupling, which is strong on Ru, and can change which is lowest."], "caution": "Some of these results are doubtful; see the notes after them.", "values": {"magnetic_order": "antiferromagnetic", "kind_of_order_is_decided_in_this_method": false, "net_moment_μB_per_formula_unit": 0.0, "site_moments_μB": {"Ru": [0.66, -0.66]}, "with_spin_orbit": {"sizes_of_spin_moments_μB": {"Ru": 0.63}}, "without_it_on_the_same_k_points": {"sizes_of_spin_moments_μB": {"Ru": 0.66}}, "list_of_orders": [{"order": "the ground state's order (spins opposed in none of the Ru–Ru pairs at 5.30 Å and all at 5.83 Å)", "energy_meV_per_magnetic_atom": -0.3}, {"order": "spins opposed in 2/3 of the Ru–Ru pairs at 5.30 Å and 1/3 at 5.83 Å", "energy_meV_per_magnetic_atom": -0.3}, {"order": "spins opposed in 2/3 of the Ru–Ru pairs at 5.30 Å and 2/3 at 5.83 Å", "energy_meV_per_magnetic_atom": -0.1}, {"order": "parallel spins", "energy_meV_per_magnetic_atom": 0}]}, "structure": {"cell": {"a": 5.303, "c": 14.885}, "sites": [["Bi", "3a", 0, 0, 0], ["Ru", "3b", 0, 0, 0.5], ["F", "18f", -0.0047, 0.3025, 0.5788]], "relaxed_in": "r²SCAN", "starting_structure": "a calculated one, made by putting other elements into a structure from the Materials Project or the Crystallography Open Database and relaxing it with the learned potential PET-OMat"}, "ground_state": {"method": "r²SCAN", "program": "dft", "energy_above_hull_meV_per_atom": 69}, "notes_on_the_results": {"notes": ["By their coarse meshes of k-points, the list's energies can be several meV off.", "The lowest orders that were compared lie within 1 meV per magnetic atom of each other, so in this method the crystal would order only below about 10 K, if at all, unless other pairs of spins couple more strongly.", "The magnetic order is undecided, since the lowest states are too close to rank with confidence. One of them has a net moment of 1.0 μB per formula unit, and the values are for another. Spins are parallel out to 5.30 Å, and opposed in all of the Ru–Ru pairs at 5.83 Å and in all at 7.88 Å. The spins form alternating (001) layers, 5.0 Å apart.", "This is the lowest state found from five collinear starts. The list's distances and energies, per Ru, are from rougher runs with fewer k-points, on the structure relaxed from parallel spins. With the full k-points, and relaxed only where that promised a gain, this state lies 0.3 meV per Ru below parallel spins. Relaxing this order promised next to no gain, so its structure is the one to which the parallel start relaxed. The gap depends on the order: in r²SCAN and on the same k-points, another state, with a net moment of 1.0 μB per formula unit, has a gap that is 0.15 eV narrower. The list leaves out the state without moments, which lies at +432.", "Without a U, the gap in r²SCAN of a compound with moments on an open d shell can be several times too narrow."]}}